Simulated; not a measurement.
{"property": "adsorption energy", "adsorbate": "C2H5", "adsorbate_name": "ethyl radical", "adsorbate_formula": "C2H5", "surface": "α-cristobalite SiO₂(101) with 4.9 single silanols per nm²", "series": ["Adsorption of C2H5 on the metals, nitrides and oxides that meet in selective deposition, changing the surface"], "definition": "The energy of the slab with one adsorbate, less those of the relaxed clean slab and the free adsorbate, so that a negative one means binding. It has no zero-point, thermal or spin–orbit term.", "method": "Plane-wave PAW DFT, with a dipole correction and Gaussian smearing of 0.01 eV, extrapolated to none. r²SCAN+rVV10 relaxed the slabs at a cutoff of 570 eV with the Γ point. rev-vdW-DF2, RPBE-D3, HSE06-D3 and ωB97M-V are self-consistent single points on those structures, at 510 eV (570 for ωB97M-V). D3 is the dftd3 library's, with zero damping for RPBE and Becke–Johnson damping for HSE06. The free adsorbate is in a box, at Γ. The DFT code's cutoffs are the middle of a smooth edge, and its single points have its search for lower electronic states. Its runs with the adsorbate are spin-polarised, with the total moment held.", "slab": "The slab was cut from the bulk crystal, with two sheets of tetrahedra. Its lowest layers are held at the bulk's places, and their cut bonds are capped with H. Its top was annealed with the learned potential PET-MAD-S 1.6, and r²SCAN+rVV10 then chose among several forms. Its cell has 64 O, 32 Si and 16 H, and one adsorbate on one side, which is 0.61 per nm².", "search": "The learned potential PET-MAD with D3 proposed poses from 80 starts and 48 further moves. DFT took a few steps in 11 trials, and went on to relax 5. The search was for the whole molecule, and didn't look for its reactions, whose products may lie much lower. Starts were put in contact, so a barrier may lie between the gas and a structure here.", "known_errors": "Against 14 measured energies of small molecules on hydroxylated silica, r²SCAN+rVV10 failed our check. It missed them by 0.51 eV on average (95% of their mean), mostly binding too strongly, and changes between like cases by 0.30 eV (326%). The other methods' errors in the energies were 83% in rev-vdW-DF2, 78% in RPBE-D3, 101% in HSE06-D3 and 93% in ωB97M-V. All but one of those cases set a powder against the best site of a small patch of glass, which has deep hollows and strained Si. They leave out additions across a Si–O bond, by a rule made after the first results. On quartz, the one crystal, r²SCAN+rVV10's error was 5%. None of those adsorbates was a radical or a reactive fragment. In 76 adsorptions of molecules on silicon and, less often, its oxide and nitride, mostly weak ones, the mean differences from our values corrected to CCSD(T) were 8% (0.05 eV) for r²SCAN+rVV10, 10% for rev-vdW-DF2, 12% for ωB97M-V, 15% for RPBE-D3 and 17% for HSE06-D3. In 70 random cases, two searches that were at least as thorough as this one differed by over 0.05 eV in five (by up to 1.2 eV, or about 50%), and in a sixth only one of them found a minimum with the molecule whole. So a lower structure is missed in a few per cent or more. In 25 cases, 1.3 to 2 times the area moved the energy by 0.02 eV on average (1%), and 0.19 at most. In 27 cases on nine crystalline faces, a slab half as thick again moved it by 0.01 eV on average (1%) and 0.08 at most, but on rutile TiO₂(110) the thickness moved it by up to 0.3 eV (12%).", "adsorption_energy_eV": {"r²SCAN+rVV10": -0.38, "rev-vdW-DF2": -0.36, "RPBE-D3": -0.36, "HSE06-D3": -0.4, "ωB97M-V": -0.36}, "agreement": "The 5 functionals agree on the sign. They span 0.04 eV, or 11% of r²SCAN+rVV10's value.", "in_r²SCAN+rVV10": {"geometry": {"about": "A bond here is a distance within 0.4 Å of the sum of two covalent radii, or 0.3 Å with H.", "binding": "No atom of it is within bonding distance of the surface, and it has no ordinary hydrogen bond.", "pair_that_comes_nearest_to_a_bond_ang": {"adsorbate C to surface H": 2.09}, "height_of_its_lowest_C_over_the_outermost_O_ang": 1.11, "its_most_changed_bonds_free_and_adsorbed_ang": {"C–H": [[1.081, 1.084], [1.081, 1.083], [1.091, 1.092], [1.1, 1.101]], "C–C": [[1.48, 1.481]]}, "largest_move_in_the_slab_but_for_H_ang": {"O": 0.34}, "shortest_distance_to_its_periodic_images_ang": 9.98}, "parts_of_the_energy_eV": {"straining_the_slab": 0.06, "straining_the_adsorbate": 0.01, "joining_the_two_in_those_shapes": -0.45}, "rVV10's_term_within_the_whole_eV": -0.15, "bader_charges_e": {"net_on_the_adsorbate's_atoms": 0.04}, "dipole_of_the_free_adsorbate_debye": 0.32, "shift_of_the_vacuum_level_on_adsorption_eV": -0.17, "moments_muB": {"free_adsorbate": 1.0, "clean_slab": 0.0, "slab_with_the_adsorbate": 1.0, "of_which_on_the_adsorbate_by_hirshfeld": 0.9}, "other_relaxed_structures": [{"binding": "No atom of it is within bonding distance of the surface, and it has no ordinary hydrogen bond.", "energy_from_the_same_zero_eV": -0.24}], "structure": {"about": "In Å, from the slab's nearest atom, with z along the outward normal.", "cell_ang": [[12.857, 0.0, 0.0], [-2.052, 12.692, 0.0], [0.0, 0.0, 29.0]], "adsorbate": ["C -1.81 -1.98 0.71", "C -0.42 -1.69 1.14", "H -2.52 -1.23 1.05", "H -2.15 -2.95 1.11", "H -1.89 -2.07 -0.37", "H 0.41 -2.21 0.68", "H -0.23 -1.20 2.09"], "nearest_atoms_of_the_slab": ["H 0.00 0.00 0.00", "O -1.49 -0.58 -2.60", "O -0.26 -3.89 -1.75", "O -2.84 -4.01 -2.21", "O -3.98 -0.71 -1.75", "O 0.14 0.58 -0.77", "O 0.87 -1.52 -2.26", "O -1.88 -5.59 -0.41", "Si -1.53 -4.88 -1.84", "Si 0.02 -0.14 -2.22", "Si -2.95 0.08 -2.73", "Si 0.78 -3.07 -2.70", "H -5.31 -3.37 -0.35", "O -5.56 -2.44 -0.42", "Si -5.25 -1.70 -1.84", "H -4.19 -5.79 -0.42", "H -1.53 -6.47 -0.26", "O 3.95 -2.59 -0.74"]}}, "orbital_levels_from_the_vacuum_eV": {"about": "A thin slab's edges differ from a thick crystal's, and may be those of either face. An empty level within 1.2 eV of the vacuum is left out.", "r²SCAN+rVV10": {"clean_slab_over_the_whole_zone": {"highest_filled": -8.31, "lowest_empty": -1.59}, "free_adsorbate": {"highest_filled": -4.99, "lowest_empty": -1.57}, "with_the_adsorbate_on_the_mesh": {"highest_filled": -5.81, "lowest_empty": -2.73, "shares_of_those_on_the_adsorbate": [0.87, 0.79]}}, "HSE06": {"clean_slab_over_the_whole_zone": {"highest_filled": -9.17, "lowest_empty": -1.4}, "free_adsorbate": {"highest_filled": -5.54, "lowest_empty": -1.53}, "with_the_adsorbate_on_the_mesh": {"highest_filled": -6.32, "lowest_empty": -2.56, "shares_of_those_on_the_adsorbate": [0.87, 0.79]}}}, "runs_below": "They are those on the slab with its adsorbate, and any that ran out of memory. The references' had like inputs, and are left out with their warnings. The first steps were stopped after six on purpose, which the DFT code can call a failure.", "run_times": ["search for poses with the learned potential PET-MAD-S 1.6.0 and D3 (119 atoms): 1,093 s on 16 vCPUs (Intel Xeon).", "r²SCAN+rVV10 first steps from several poses in the DFT code, 3 runs (119 atoms): 371 to 700 s each on 8 vCPUs (AMD EPYC).", "r²SCAN+rVV10 relaxation, 5 runs (119 atoms): 191 to 617 s each on 8 vCPUs (AMD EPYC).", "r²SCAN+rVV10 single point, 2 runs (119 atoms): 213 to 258 s each on 8 vCPUs (AMD EPYC).", "rev-vdW-DF2 and RPBE single points (119 atoms): 211 s on 8 vCPUs (AMD EPYC).", "HSE06 single point (119 atoms): 19 s on one H200.", "ωB97M-V single point (119 atoms): 40 s on one H200."]}